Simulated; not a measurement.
{"formula": "CuMg14CoO16", "space_group": "Pmmm", "property": "phonon spectrum", "method": {"name": "harmonic phonons by finite displacements in r²SCAN+U", "program": "Our DFT code for the forces and phonopy 4.13 for the dynamical matrices, with our own scripts for the force constants, their interpolation and the sums", "known_error": "In our tests of r²SCAN, 11 of 136 crystals with a measured structure had an imaginary mode, and in 7 crystals whose lowest mode was at 20i to 73i cm⁻¹, VASP's lay within 9 cm⁻¹ of it. Those tests had phonopy's usual interpolation, and not this one, which hasn't been tested against measurement. It's least sure for the softest sound waves, which it can make too stiff or too soft, above all in layers, chains or molecules."}, "notes": ["The force constants are from frozen waves at 8 distinct wavevectors, on a superlattice that is at least 8 Å across.", "Its magnetic state has less symmetry than its space group, as has any distortion that comes with it, which can split modes, and where it makes two kinds of one named point, the softer is listed.", "The LO–TO splitting is from Born charges and ε∞ found by perturbation theory in our DFT code with PBEsol+U, on the crystal as relaxed in PBEsol+U, with a U of 3.32 eV on Co and 7 eV on Cu, so the longitudinal modes and the highest frequency are less sure than the rest.", "The optical frequencies at Γ are without the shift of the longitudinal modes.", "The zone's boundary is listed only where a wave doubles the cell.", "But for a few atoms, the crystal's cell is nearly 16 copies of a smaller one.", "The smaller cell's bands and phonon branches are folded into this one's zone, so a gap may be direct, or a state or mode lie at Γ, only by that folding.", "A negative frequency is an imaginary one.", "Wavevectors q are in the reciprocal axes of the conventional cell.", "The remaining notes are on the crystal's structure and ground state.", "r²SCAN binds monovalent Cu in oxides too weakly against divalent Cu and the metal, by about 0.1 eV for each Cu atom in our test against measurement. So it makes Cu₂O unstable against CuO and Cu, though the real one is stable.", "r²SCAN+U can choose the wrong magnetic order, or give one to a crystal that really has none."], "caution": "Some of these results are doubtful; see the notes after them.", "structure": {"cell": {"a": 4.201, "b": 8.484, "c": 8.366}, "sites": [["Cu", "1a", 0, 0, 0], ["Mg", "1e", 0, 0.5, 0], ["Mg", "1g", 0, 0.5, 0.5], ["Mg", "2o", 0.5, 0.2507, 0], ["Mg", "2p", 0.5, 0.2497, 0.5], ["Mg", "2s", 0.5, 0, 0.2476], ["Mg", "2t", 0.5, 0.5, 0.2497], ["Mg", "4u", 0, 0.2506, 0.2475], ["Co", "1c", 0, 0, 0.5], ["O", "1b", 0.5, 0, 0], ["O", "1d", 0.5, 0, 0.5], ["O", "1f", 0.5, 0.5, 0], ["O", "1h", 0.5, 0.5, 0.5], ["O", "2m", 0, 0.2606, 0], ["O", "2n", 0, 0.2494, 0.5], ["O", "2q", 0, 0, 0.2428], ["O", "2r", 0, 0.5, 0.2525], ["O", "4v", 0.5, 0.2486, 0.2504]], "relaxed_in": "r²SCAN+U (U = 2.3 eV on Co)", "starting_structure": "a calculated one from the Materials Project"}, "values": {"has_imaginary_modes": true, "most_imaginary_frequency_cm-1": -232, "most_imaginary_at": "q = (1/2, 0, 1/2)", "highest_frequency_cm-1": 685, "optical_frequencies_at_gamma_cm-1": [166, 170, 174, 181, 208, 210, 210, 212, 213, 216, 243, 255, 261, 262, 264, 265, 282, 286, 287, 291, 303, 310, 315, 315, 321, 323, 326, 328, 331, 342, 343, 347, 350, 357, 360, 365, 366, 367, 367, 377, 379, 379, 384, 392, 393, 394, 395, 399, 405, 411, 412, 413, 415, 417, 419, 422, 424, 427, 428, 431, 433, 434, 438, 440, 443, 448, 449, 454, 455, 458, 460, 460, 465, 472, 483, 493, 496, 499, 501, 503, 504, 511, 536, 549, 553, 559, 571, 578, 586, 596, 618, 621, 625], "highest_longitudinal_frequency_at_gamma_cm-1": 677, "frequencies_at_zone_boundary_cm-1": {"q = (1/2, 0, 1/2)": [-232, 167, 186, 187, 193, 198, 212, 239, 241, 247, 248, 252, 256, 258, 262, 262, 264, 265, 266, 275, 277, 280, 284, 294, 294, 299, 300, 300, 304, 326, 326, 337, 345, 346, 353, 355, 355, 355, 360, 361, 361, 363, 363, 365, 365, 369, 393, 394, 394, 396, 398, 401, 404, 405, 405, 406, 407, 408, 410, 413, 417, 418, 419, 426, 427, 427, 434, 435, 452, 460, 463, 465, 466, 469, 471, 472, 472, 483, 486, 503, 507, 530, 536, 537, 547, 564, 578, 580, 584, 586, 591, 592, 620, 621, 624, 624], "q = (1/2, 1/2, 0)": [-232, 164, 180, 193, 194, 204, 213, 220, 232, 248, 252, 253, 263, 270, 274, 274, 275, 276, 278, 278, 279, 280, 280, 282, 284, 285, 290, 301, 303, 314, 334, 342, 343, 354, 359, 361, 361, 363, 363, 369, 370, 371, 373, 373, 377, 377, 379, 380, 382, 382, 390, 390, 392, 394, 396, 396, 398, 399, 399, 403, 405, 405, 417, 419, 433, 434, 436, 445, 450, 450, 451, 479, 481, 482, 486, 487, 489, 501, 501, 504, 514, 514, 521, 522, 558, 573, 574, 586, 586, 594, 594, 598, 600, 600, 622, 623], "q = (1/2, 0, 0)": [-229, 161, 174, 192, 196, 204, 210, 215, 220, 240, 259, 260, 260, 266, 266, 269, 270, 274, 276, 276, 277, 284, 291, 297, 308, 309, 316, 316, 318, 319, 327, 329, 331, 338, 342, 347, 351, 352, 354, 360, 361, 363, 365, 367, 369, 369, 370, 370, 370, 377, 382, 384, 390, 392, 392, 393, 394, 409, 410, 410, 419, 420, 422, 435, 436, 438, 441, 443, 444, 460, 460, 468, 473, 477, 485, 495, 501, 507, 510, 510, 521, 527, 550, 554, 569, 572, 572, 574, 579, 582, 586, 587, 593, 596, 612, 619], "q = (1/2, 1/2, 1/2)": [-228, 166, 184, 185, 194, 194, 215, 234, 236, 237, 238, 243, 248, 254, 259, 259, 262, 273, 274, 275, 277, 277, 285, 294, 294, 299, 306, 310, 311, 322, 323, 330, 330, 342, 365, 370, 373, 375, 377, 378, 380, 381, 383, 385, 386, 388, 388, 389, 392, 394, 394, 395, 395, 401, 401, 401, 402, 407, 408, 410, 411, 412, 420, 420, 431, 433, 433, 435, 436, 440, 446, 446, 459, 463, 463, 463, 467, 471, 484, 486, 523, 541, 544, 546, 547, 550, 551, 553, 582, 596, 603, 608, 626, 628, 629, 630], "q = (0, 1/2, 0)": [105, 107, 114, 115, 148, 166, 175, 181, 201, 216, 220, 223, 223, 237, 248, 252, 254, 262, 271, 273, 276, 296, 296, 300, 303, 304, 306, 311, 314, 327, 328, 335, 350, 350, 360, 360, 361, 367, 369, 373, 377, 379, 384, 384, 389, 393, 398, 399, 401, 403, 404, 405, 407, 407, 412, 415, 416, 420, 423, 423, 426, 427, 429, 433, 436, 436, 438, 439, 441, 446, 456, 457, 460, 469, 472, 476, 480, 489, 491, 493, 516, 519, 526, 526, 528, 529, 531, 543, 549, 566, 590, 604, 627, 628, 652, 685], "q = (0, 0, 1/2)": [111, 113, 114, 115, 159, 167, 187, 191, 203, 204, 208, 210, 240, 242, 248, 255, 264, 266, 266, 268, 277, 282, 298, 301, 304, 305, 307, 310, 311, 320, 340, 341, 342, 342, 344, 347, 364, 366, 372, 377, 377, 383, 385, 387, 388, 390, 393, 393, 394, 397, 400, 403, 404, 407, 412, 415, 416, 419, 420, 423, 427, 428, 428, 434, 435, 437, 441, 443, 443, 447, 456, 458, 459, 465, 474, 474, 485, 485, 488, 493, 517, 518, 523, 525, 531, 533, 535, 535, 560, 568, 602, 605, 607, 609, 665, 668], "q = (0, 1/2, 1/2)": [131, 135, 137, 137, 141, 150, 171, 177, 202, 210, 210, 220, 232, 246, 255, 258, 266, 268, 281, 285, 285, 286, 286, 292, 293, 296, 297, 299, 303, 306, 312, 312, 343, 347, 361, 361, 362, 374, 378, 380, 382, 383, 388, 392, 396, 397, 402, 402, 402, 403, 403, 405, 405, 407, 409, 412, 414, 414, 416, 419, 422, 428, 430, 431, 437, 439, 440, 441, 443, 449, 450, 452, 454, 460, 461, 463, 490, 492, 493, 497, 511, 516, 528, 529, 534, 538, 539, 547, 558, 561, 562, 569, 639, 650, 671, 672]}, "dispersion_cm-1": {"(ζ, 0, 0)": {"ζ = 0": [0, 0, 0, 166, 170, 174, 181, 207, 210, 210, 212, 213, 216, 243, 256, 261, 262, "…", 596, 618, 621, 625, 645], "ζ = 1/4*": [104, 111, 114, 177, 180, 197, 199, 203, 206, 234, 236, 239, 251, 254, 254, "…", 605, 611, 616, 621, 642], "ζ = 1/2": [-229, 161, 174, 192, 196, 204, 210, 215, 220, 240, 259, 260, 260, 266, 267, "…", 587, 593, 596, 612, 619]}, "(0, ζ, 0)": {"ζ = 0": [0, 0, 0, 166, 170, 174, 181, 208, 210, 210, 212, 213, 216, 244, 255, 261, 262, "…", 591, 618, 621, 625, 677], "ζ = 1/4*": [58, 58, 82, 150, 154, 171, 179, 203, 206, 214, 216, 220, 227, 232, 255, "…", 596, 624, 626, 640, 681], "ζ = 1/2": [105, 107, 114, 115, 148, 166, 175, 181, 201, 216, 220, 223, 223, 237, 248, "…", 604, 627, 628, 652, 685]}, "(0, 0, ζ)": {"ζ = 0": [0, 0, 0, 166, 170, 174, 181, 208, 210, 210, 212, 213, 216, 243, 255, 261, 262, "…", 596, 618, 621, 622, 625], "ζ = 1/4*": [59, 60, 88, 154, 156, 177, 181, 195, 199, 209, 215, 222, 228, 246, 255, "…", 601, 603, 613, 646, 655], "ζ = 1/2": [111, 113, 114, 115, 159, 167, 187, 191, 203, 203, 208, 210, 240, 242, 248, "…", 605, 607, 609, 665, 668]}}, "density_of_states": {"bin_width_cm-1": 40, "percent_of_modes": [0, 0, 1, 2, 4, 5, 8, 10, 7, 15, 17, 10, 4, 6, 5, 3, 2, 0], "percent_imaginary": 0.5}, "mean_frequency_cm-1": null, "zero_point_energy_meV_per_atom": null, "vibrational_entropy_J_per_K_mol_atoms": null, "isochoric_heat_capacity_J_per_K_mol_atoms": null}, "ground_state": {"method": "r²SCAN+U", "program": "our DFT code", "energy_above_hull_meV_per_atom": 14, "magnetic_order": "antiferromagnetic"}, "notes_on_the_results": {"notes": ["For the interpolation, each force constant, apart from the dipoles' part, which is summed by Ewald's method, is shared among its pair's periodic images, with weights that fall as the seventh power of their distance, and the shares are then adjusted to meet Born and Huang's conditions of rotational invariance and zero stress. That leaves the modes at the superlattice's own wavevectors as they were calculated.", "There are imaginary modes at 4 of the 8 wavevectors that were calculated. The lowest calculated mode is 232i cm⁻¹ at q = (1/2, 0, 1/2). It has 93% of its kinetic energy on O. O moves furthest. So the crystal would distort at 0 K, unless zero-point motion prevents it. Heat can make such a structure stable, which harmonic phonons can't show.", "The sums over the modes don't count as values, since they need every mode to be real. With every imaginary mode, which is 0.5% of all, taken as a real one of the same size, the sums over the zone give a mean frequency of 385 cm⁻¹, a zero-point energy of 71.6 meV per atom, and at 298 K an entropy of 14.5 and a heat capacity of 18.7 J/(K·mol of atoms).", "The forces are those of its calculated antiferromagnetic order at 0 K.", "Its d or f orbitals are ordered, and how its modes split depends on which of their states the search found.", "The dispersion's lines are in the reciprocal axes of the conventional cell, and run from Γ up to the wave that doubles the primitive cell. A point with * is interpolated, which is least sure for the lowest branches, and can make a real mode imaginary, or an imaginary one real. At ζ = 0 the longitudinal modes have their shift for that direction. On a superlattice under 10 Å across, a low mode with * can be off by half or more, as one was in our test of HfVGe. The moments make some equivalent directions unlike. Each line is only one of those, and its indices don't say which. Only the lowest and the highest modes are listed, and … stands for the rest.", "The remaining notes are on the crystal's structure and ground state.", "The crystal has moments on Cu, which has no U, and in our tests on such compounds the gap in r²SCAN+U was typically a third of HSE06's."]}, "run_times": {"this_property": ["Our DFT code, r²SCAN+U single point, 458 runs (spin-polarised): from 88 s (64 atoms, 96 k-points) to 18 min (128 atoms, 48 k-points) on 16 vCPUs, summing to 52 h.", "Our DFT code, PBEsol+U single point, 2 runs (64 atoms, 16 k-points, spin-polarised): 29 to 36 s each on 16 vCPUs (Intel Xeon).", "Our DFT code, PBEsol+U search for the lowest filling of the orbitals (64 atoms, 4 k-points, spin-polarised, light settings): 7.0 min on 16 vCPUs (Intel Xeon).", "Our DFT code, PBEsol+U relaxation, 2 runs (64 atoms, spin-polarised): 78 s (16 k-points, 7 steps) and 1.9 min (90 k-points, 2 steps) on 16 vCPUs (Intel Xeon).", "Our DFT code, PBEsol+U single point with band energies, 3 runs (64 atoms, 90 k-points, spin-polarised): from 74 s (bands at 15 k-points) to 3.4 min (bands at 79 k-points) on 16 vCPUs (Intel Xeon), summing to 6.9 min.", "Our DFT code, PBEsol+U DFPT permittivity and Born charges with their ground state (64 atoms, 36 k-points, further k-points of its own for the field's response, spin-polarised): 37 min on 16 vCPUs (Intel Xeon).", "phonopy, phonon spectrum and thermal properties from given force constants (32 atoms): 20 s on 4 vCPUs (AMD EPYC).", "phonopy, phonon spectrum and thermal properties from given force constants (32 atoms): 4.6 min on 1 vCPU (Intel Xeon).", "phonopy, phonon density of states from given force constants (32 atoms): 83 s on 1 vCPU (Intel Xeon).", "phonopy, phonon dispersion from given force constants (32 atoms): 2 s on 1 vCPU (Intel Xeon).", "Together these used 841 vCPU-hours."]}}